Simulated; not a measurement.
{"formula": "Cs2Li2PaS4", "space_group": "C2/m", "property": "electric field gradients and quadrupole couplings", "method": {"name": "r²SCAN+rVV10", "program": "dft", "known_error": "In our tests on 74 crystals, none a known magnet or with a U, 83 quadrupole couplings lay typically 10% from the measured ones, but small ones can be far off, and in four salts with nearly degenerate d orbitals Fe's Mössbauer splittings were mostly 1.6 to 3 times too large."}, "notes": ["The gradients are for atoms at rest. Vzz is the tensor's principal value of largest size. A coupling is the size of eQVzz/h, for the isotope's tabulated quadrupole moment Q (Stone, IAEA, INDC(NDS)-0833, 2021). A site's number counts its element's sites in the structure's order.", "Spin–orbit coupling is left out, which can move the gradients at and beside Pa. In our tests it moved some heavy elements' by next to nothing, and Bi's in Bi₂Se₃ by over half.", "The gradients are those of the magnetic state, whose order, uneven filling of the orbitals or slight distortion can give a site a gradient or an asymmetry that the structure's symmetry forbids. Where it makes a site's atoms differ, the largest is given. An NQR line leaves out the hyperfine field of that order, which would split it.", "The remaining notes are on the crystal's structure and ground state.", "Few compounds of Pa have been made, so a missing competing phase is likelier than usual.", "A partly filled 5f shell has several states in r²SCAN, and a calculation can end in one that is up to 0.1 eV per atom above the lowest, with another gap and another ranking of the magnetic orders.", "r²SCAN puts the filled 5f levels of protactinium too high and the empty ones too low, so the real gap may be much wider than r²SCAN's.", "With spin–orbit coupling a gap in r²SCAN+rVV10 is usually too narrow, so it needn't be nearer the real one than the gap without.", "r²SCAN+rVV10 can choose the wrong magnetic order, or give one to a crystal that really has none."], "caution": "Some of these results are doubtful; see the notes after them.", "structure": {"cell": {"a": 15.098, "b": 4.176, "c": 7.917, "beta": 108.68}, "sites": [["Cs", "4i", 0.1409, 0, 0.563], ["Li", "4i", 0.3185, 0, 0.0141], ["Pa", "2a", 0, 0, 0], ["S", "4i", 0.1901, 0, 0.1455], ["S", "4i", 0.4813, 0, 0.2182]], "relaxed_in": "r²SCAN+rVV10", "starting_structure": "a calculated one from the Alexandria database"}, "values": {"sites": {"Cs": {"Vzz_1e21_V_per_m2": -7.6, "asymmetry": 0.03, "isotope": "133Cs", "quadrupole_coupling_size_MHz": 0.631, "highest_NQR_line_MHz": 0.135}, "Li": {"Vzz_1e21_V_per_m2": 0.059, "asymmetry": 1.0, "isotope": "7Li", "quadrupole_coupling_size_MHz": 0.057, "highest_NQR_line_MHz": 0.033}, "Pa": {"Vzz_1e21_V_per_m2": null}, "S1": {"Vzz_1e21_V_per_m2": 1.08, "asymmetry": 0.52, "isotope": "33S", "quadrupole_coupling_size_MHz": 1.82, "highest_NQR_line_MHz": 0.948}, "S2": {"Vzz_1e21_V_per_m2": -0.4, "asymmetry": 0.39, "isotope": "33S", "quadrupole_coupling_size_MHz": 0.668, "highest_NQR_line_MHz": 0.343}}}, "ground_state": {"method": "r²SCAN+rVV10", "program": "dft", "energy_above_hull_meV_per_atom": 0, "magnetic_order": "antiferromagnetic"}, "notes_on_the_results": {"notes": ["In 10²¹ V/m², Vzz comes out as +20.4 (asymmetry 0.35) at Pa. That isn't given as a value, since the f shell may be partly filled, and this calculation can't be relied on for which of its orbitals are filled.", "Where the asymmetry is near 1, Vzz's sign and axis say little.", "The remaining notes are on the crystal's structure and ground state.", "The ground state's moments on protactinium are the spins alone, without the orbital moments that spin–orbit coupling brings. The real moments on protactinium, and their order, may be quite different, or they may vanish."]}, "run_times": {"this_property": ["r²SCAN+rVV10 single point with electric field gradients (18 atoms, 100 k-points, spin-polarised): 66 s on 16 vCPUs (Intel Xeon)."]}}